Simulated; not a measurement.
{"formula": "Sr2AgBiS4", "space_group": "P2/m", "property": "Bader charges", "method": {"name": "r²SCAN+rVV10, with Bader's analysis of the density", "program": "our DFT code", "known_error": "In our tests on over 100 crystals, our DFT code's and VASP's mean charges of an element differed by 0.01 e in the median, and by about 0.3 e at most, in perchlorates, where our DFT code's match a calculation with all the electrons."}, "notes": ["A Bader charge is not an oxidation state: in a salt it's usually smaller, and in an alloy it also counts how the atoms share the space.", "Our own script averages the atoms' charges, and gives any maximum of the density on a bond between two like atoms of a non-metal or metalloid to those atoms.", "The values leave out spin–orbit coupling.", "The remaining notes are on the crystal's structure and ground state.", "r²SCAN+rVV10 puts Cu's and Ag's filled d levels too high, so such a compound's gap is typically 0.6 to 1.1 eV too narrow, and can close.", "With spin–orbit coupling a gap in r²SCAN+rVV10 is usually too narrow, so it needn't be nearer the real one than the gap without."], "structure": {"cell": {"a": 7.003, "b": 4.157, "c": 7.197, "beta": 109.83}, "sites": [["Ag", "1a", 0, 0, 0], ["Sr", "1e", 0.5, 0.5, 0], ["Sr", "1g", 0.5, 0, 0.5], ["Bi", "1f", 0, 0.5, 0.5], ["S", "2m", 0.2368, 0, 0.7427], ["S", "2n", 0.2344, 0.5, 0.249]], "relaxed_in": "r²SCAN+rVV10", "starting_structure": "a calculated one from the Alexandria database"}, "values": {"mean_charges_e": {"Ag": 0.47, "Sr": 1.51, "Bi": 1.39, "S": -1.22}, "mean_basin_volumes_Å3": {"Ag": 20.4, "Sr": 18.4, "Bi": 22.0, "S": 29.5}}, "ground_state": {"method": "r²SCAN+rVV10", "program": "our DFT code", "energy_above_hull_meV_per_atom": 76, "magnetic_order": "none"}, "run_times": {"this_property": ["Our DFT code, r²SCAN+rVV10 single point with Bader charges (8 atoms, 210 k-points): 20 s on 4 vCPUs (AMD EPYC)."]}}